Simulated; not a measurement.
{"formula": "Sc2In2N", "space_group": "R-3m", "property": "relaxed structure and formation energy", "method": {"name": "r²SCAN", "program": "dft", "known_error": "On compounds other than oxides and halides in our tests, it missed measured formation enthalpies by 0.06 eV per atom and volumes by 1.6% on average. Its competing phases and elements may have used any of our builds. Put on one zero, their energies agreed within 0.13 meV per atom in nine of ten, but about one magnetic run in fifty ended in another state."}, "notes": ["A learned potential took the relaxation's first steps, and DFT finished it. No distortion of lower symmetry was looked for, except any that an order of spins or orbitals brings, so the crystal may be unstable against one.", "The hull is built from a list of measured and predicted phases of these elements, in the same method. Most of those were relaxed by a learned potential and then loosely by DFT, which in a few left the potential's cell as it was.", "In our tests the cohesive energies of 22 transition metals missed by 0.4 eV per atom on average, and a compound carries its elements' errors in proportion.", "The states at the Fermi level are averaged over about 0.1 eV.", "The formation energy is relative to hcp Sc (ferromagnetic in r²SCAN, unlike the real metal; the moments lower that metal by about 40 meV per Sc atom), tetragonal In and N₂ molecules.", "Our list of phases has no other structure of this formula, so none was compared."], "values": {"formation_energy_eV_per_atom": -1.048, "energy_above_hull_meV_per_atom": 105, "cohesive_energy_eV_per_atom": 4.58, "band_gap_eV": 0.0, "states_at_fermi_level_per_eV_per_atom": 0.57, "unenhanced_sommerfeld_coefficient_mJ_per_K2_per_mol_of_atoms": 1.34, "density_g_per_cm3": 5.83, "volume_Å3_per_atom": 18.99, "magnetic_order": "none", "dimensions_of_bonding": 3, "is_polar": false, "nearest_neighbours_Å": {"Sc–N": 2.24, "In–In": 2.81}, "neighbours": {"Sc": "3 N at 2.24 Å, 9 Sc (3 at 3.03 and 6 at 3.29 Å) and 3 In at 3.12 Å", "In": "7 In (1 at 2.81 and 6 at 3.29 Å) and 3 Sc at 3.12 Å", "N": "6 Sc at 2.24 Å [NSc₆ octahedron, angles 85 to 95°]"}, "lowest_mixture_of_other_formulas": [{"formula": "ScIn2", "space_group": "Cmmm", "share_of_atoms": 0.6, "formation_energy_eV_per_atom": -0.467, "structure_is_from": "the Materials Project"}, {"formula": "ScN", "space_group": "Fm-3m", "share_of_atoms": 0.4, "formation_energy_eV_per_atom": -2.18, "structure_is_from": "the Materials Project"}], "energy_above_that_mixture_meV_per_atom": 105}, "structure": {"cell": {"a": 3.291, "c": 30.354}, "sites": [["Sc", "6c", 0, 0, 0.2945], ["In", "6c", 0, 0, 0.4537], ["N", "3a", 0, 0, 0]], "relaxed_in": "r²SCAN", "before_relaxation": {"source": "a calculated one from the Alexandria database", "space_group": "C2/m", "cell": {"a": 5.71, "b": 3.318, "c": 10.419, "beta": 101.66}, "sites": [["Sc", "4i", 0.2904, 0, 0.8844], ["In", "4i", 0.4635, 0, 0.3603], ["N", "2a", 0, 0, 0]]}}, "notes_on_the_results": {"notes": ["The crystal's relaxation began in space group C2/m with 5 atoms in the primitive cell, and ended within 0.03 Å of the higher symmetry of space group R-3m.", "Through its 3 N, Sc shares edges with 3 Sc, and corners with 9 Sc (Sc–N–Sc 95 to 180°). That count leaves out In.", "No lower state came from starting with parallel or opposed spins."]}, "run_times": {"relaxation_and_ground_state": ["The learned potential PET-MAD, first guess at the structure, which DFT may not use (5 atoms): 11 s on 4 vCPUs (Intel Xeon).", "r²SCAN single point, 6 runs (5 atoms): from 5 s (363 k-points, light settings) to 25 s (363 k-points, spin-polarised, light settings) on 4 vCPUs, summing to 81 s.", "r²SCAN single point, 4 runs (spin-polarised, light settings): from 5 s (5 atoms, 363 k-points) to 9 s (10 atoms, 192 k-points) on 16 vCPUs, summing to 28 s.", "r²SCAN relaxation, 2 runs (5 atoms): 7 s (432 k-points, 7 steps) and 11 s (900 k-points, 5 steps) on 16 vCPUs (AMD EPYC).", "r²SCAN single point with band energies (5 atoms, 540 k-points, bands at 614 k-points): 10 s on 16 vCPUs (AMD EPYC).", "Together these used 21 vCPU-minutes."]}}